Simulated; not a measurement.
{"formula": "Cr4Co8Al3Ge", "space_group": "R-3m", "property": "relaxed structure and formation energy", "method": {"name": "r²SCAN", "program": "dft", "known_error": "On magnetic metals in our tests, it missed measured formation enthalpies by 0.08 eV per atom and volumes by 2% on average. Its competing phases and elements may have used any of our builds. Put on one zero, their energies agreed within 0.13 meV per atom in nine of ten, but about one magnetic run in fifty ended in another state."}, "notes": ["A learned potential took the relaxation's first steps, and DFT finished it. No distortion of lower symmetry was looked for, except any that an order of spins or orbitals brings, so the crystal may be unstable against one.", "The hull is built from a list of measured and predicted phases of these elements, in the same method. Most of those were relaxed by a learned potential and then loosely by DFT, which in a few left the potential's cell as it was.", "In our tests the cohesive energies of 22 transition metals missed by 0.4 eV per atom on average, and a compound carries its elements' errors in proportion.", "The states at the Fermi level are averaged over about 0.1 eV.", "A label such as Cr1 counts that element's sites, in the structure's order.", "Our list of phases has no other structure of this formula, so none was compared.", "r²SCAN puts the magnetic metals Cr, Fe and Co too low in energy beside many of their compounds, so one that has been made can seem unstable, most of all where that element is among its competing phases. In our tests, the formation energies of CoSb, Co₂P, Zr₂Co, HfCo₂, FeGe, FeSi and Cr₃Si lay about 0.1 to 0.2 eV per atom above measured ones, but those of Pt's alloys with Cr or Fe (CrPt₃, FePt, FePt₃ and Fe₃Pt) lay about as far below.", "r²SCAN can give a metal moments that are too large, or that the real one lacks, and can choose the wrong order."], "caution": "Some of these results are doubtful; see the notes after them.", "values": {"formation_energy_eV_per_atom": -0.176, "energy_above_hull_meV_per_atom": 50, "cohesive_energy_eV_per_atom": 4.33, "band_gap_eV": 0.0, "states_at_fermi_level_per_eV_per_atom": 0.46, "unenhanced_sommerfeld_coefficient_mJ_per_K2_per_mol_of_atoms": 1.09, "density_g_per_cm3": 7.59, "volume_Å3_per_atom": 11.39, "magnetic_order": "ferromagnetic", "kind_of_order_is_decided_in_this_method": false, "net_moment_μB_per_formula_unit": 13.0, "dimensions_of_bonding": 3, "is_polar": false, "nearest_neighbours_Å": {"Cr–Co": 2.43, "Co–Ge": 2.44, "Co–Al": 2.45}, "neighbours": {"Cr1": "8 Co (1 at 2.43, 3 at 2.44 and 4 at 2.47 Å), 3 Al at 2.82 Å and 3 Ge at 2.85 Å", "Cr2": "8 Co (4 at 2.45, 3 at 2.46 and 1 at 2.47 Å) and 6 Al (3 at 2.83 and 3 at 2.84 Å)", "Co1 and Co3": "4 Cr at 2.43 to 2.46 Å, 4 Al at 2.45 to 2.46 Å and 6 Co at 2.83 to 2.85 Å", "Co2": "3 Ge at 2.45 Å, 4 Cr at 2.47 Å, 1 Al at 2.47 Å and 6 Co (3 at 2.82 and 3 at 2.84 Å)", "Co4": "4 Cr (3 at 2.44 and 1 at 2.47 Å), 1 Ge at 2.44 Å, 3 Al at 2.46 Å and 6 Co (3 at 2.84 and 3 at 2.85 Å)", "Al1 and Al2": "8 Co at 2.45 to 2.47 Å and 6 Cr at 2.82 to 2.84 Å", "Ge": "8 Co (2 at 2.44 and 6 at 2.45 Å) and 6 Cr at 2.85 Å"}, "shortest_distances_of_other_pairs_Å": {"Cr–Cr": 3.99}, "lowest_mixture_of_other_formulas": [{"formula": "CoAl", "space_group": "Pm-3m", "share_of_atoms": 0.375, "formation_energy_eV_per_atom": -0.537, "structure_is_from": "the Materials Project"}, {"formula": "Co2CrGe", "space_group": "Fm-3m", "share_of_atoms": 0.25, "formation_energy_eV_per_atom": -0.097, "structure_is_from": "the Materials Project"}, {"formula": "Co", "share_of_atoms": 0.188}, {"formula": "Cr", "share_of_atoms": 0.188}], "energy_above_that_mixture_meV_per_atom": 50}, "structure": {"cell": {"a": 4.009, "c": 39.293}, "sites": [["Cr", "6c", 0, 0, 0.1243], ["Cr", "6c", 0, 0, 0.375], ["Co", "6c", 0, 0, 0.0623], ["Co", "6c", 0, 0, 0.1872], ["Co", "6c", 0, 0, 0.3126], ["Co", "6c", 0, 0, 0.4378], ["Al", "3a", 0, 0, 0], ["Al", "6c", 0, 0, 0.2501], ["Ge", "3b", 0, 0, 0.5]], "relaxed_in": "r²SCAN", "before_relaxation": {"source": "a calculated one, made by putting other elements into a structure from the Materials Project or the Crystallography Open Database and relaxing it with the learned potential PET-OMat", "space_group": "R-3m", "cell": {"a": 4.043, "c": 39.602}, "sites": [["Cr", "6c", 0, 0, 0.1243], ["Cr", "6c", 0, 0, 0.375], ["Co", "6c", 0, 0, 0.0622], ["Co", "6c", 0, 0, 0.1873], ["Co", "6c", 0, 0, 0.3126], ["Co", "6c", 0, 0, 0.4374], ["Al", "3a", 0, 0, 0], ["Al", "6c", 0, 0, 0.2503], ["Ge", "3b", 0, 0, 0.5]]}}, "notes_on_the_results": {"notes": ["The formation energy is relative to antiferromagnetic bcc Cr, ferromagnetic fcc Co (lower in r²SCAN than its usual form), fcc Al and diamond Ge.", "The magnetic order is undecided, since the lowest states are too close to rank with confidence."]}, "run_times": {"relaxation_and_ground_state": ["The learned potential PET-OMat, first guess at the structure, which DFT may not use (16 atoms): 7 s on 4 vCPUs (Intel Xeon).", "r²SCAN single point, 2 runs (16 atoms): 17 s (256 k-points, light settings) and 26 s (64 k-points, spin-polarised) on 4 vCPUs (Intel Xeon).", "r²SCAN single point, 59 runs (spin-polarised): from 5 s (16 atoms, 256 k-points, light settings) to 94 s (64 atoms, 100 k-points, light settings) on 16 vCPUs, summing to 20 min.", "r²SCAN relaxation, 8 runs (spin-polarised): from 10 s (16 atoms, 256 k-points, 5 steps) to 3.0 min (64 atoms, 60 k-points, 7 steps) on 16 vCPUs, summing to 7.3 min.", "r²SCAN single point, 3 runs (16 atoms, 256 k-points, spin-polarised, light settings): 4.2 to 5.8 min each on 16 vCPUs (Intel Xeon), summing to 16 min.", "r²SCAN single point with band energies, 2 runs (16 atoms, 1,352 k-points, spin-polarised): 40 s (bands at 111 k-points) and 2.0 min (bands at 9 k-points) on 16 vCPUs.", "Together these used 12 vCPU-hours."]}}